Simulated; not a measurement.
{"formula": "La4InTe2Se", "space_group": "P2/m", "property": "electric field gradients and quadrupole couplings", "method": {"name": "r²SCAN+rVV10", "program": "dft", "known_error": "In our tests on 74 crystals, 83 quadrupole couplings of various elements lay typically 10% from the measured ones, and within 25% four times in five, though small ones can be far off."}, "notes": ["The gradients are for atoms at rest. Vzz is the tensor's principal value of largest size. A coupling is the size of eQVzz/h, for the isotope's tabulated quadrupole moment Q (Stone, IAEA, INDC(NDS)-0833, 2021). A site's number counts its element's sites in the structure's order.", "Spin–orbit coupling is left out, which can move the gradients at and beside In and Te. In our tests it moved some heavy elements' by next to nothing, and Bi's in Bi₂Se₃ by over half."], "caution": "Some of these results are doubtful; see the notes after them.", "values": {"sites": {"La1": {"Vzz_1e21_V_per_m2": -5.32, "asymmetry": 0.15, "isotope": "139La", "quadrupole_coupling_size_MHz": 26.5, "highest_NQR_line_MHz": 5.66}, "La2": {"Vzz_1e21_V_per_m2": 5.34, "asymmetry": 0.14, "isotope": "139La", "quadrupole_coupling_size_MHz": 26.6, "highest_NQR_line_MHz": 5.69}, "In": {"Vzz_1e21_V_per_m2": 6.3, "asymmetry": 0.21, "Vzz_axis": "along b", "isotope": "115In", "quadrupole_coupling_size_MHz": 118, "highest_NQR_line_MHz": 19.5}, "Te1": {"Vzz_1e21_V_per_m2": 3.63, "asymmetry": 0.89}, "Te2": {"Vzz_1e21_V_per_m2": -4.58, "asymmetry": 0.72}, "Se": {"Vzz_1e21_V_per_m2": -2.39, "asymmetry": 0.43}}}, "structure": {"cell": {"a": 7.839, "b": 4.467, "c": 7.932, "beta": 108.86}, "sites": [["La", "2m", 0.258, 0, 0.766], ["La", "2n", 0.2511, 0.5, 0.2411], ["In", "1a", 0, 0, 0], ["Te", "1f", 0, 0.5, 0.5], ["Te", "1g", 0.5, 0, 0.5], ["Se", "1e", 0.5, 0.5, 0]], "relaxed_in": "r²SCAN+rVV10", "starting_structure": "a calculated one from the Alexandria database"}, "ground_state": {"method": "r²SCAN+rVV10", "program": "dft", "energy_above_hull_meV_per_atom": 41, "magnetic_order": "none"}, "notes_on_the_results": {"notes": ["By Löwdin's projections, In's p orbital along the axis of Vzz holds 0.78 electrons, and the two across it 0.88 each on average. These counts move charge from anions to cations, so they compare only between sites with like neighbours, and to about 0.03 electron. In our tests an imbalance of under 0.2 electron followed the gradient poorly.", "At La1, La2, Te1, Te2 and Se, a coarser mesh of k-points may change the gradient by up to a quarter, or by 0.04 × 10²¹ V/m² where it is small.", "Where the asymmetry is near 1, Vzz's sign and axis say little."]}, "run_times": {"this_property": ["r²SCAN+rVV10 single point with electric field gradients, 2 runs (8 atoms): 28 s (686 k-points) and 44 s (1,458 k-points) on 16 vCPUs (AMD EPYC).", "r²SCAN+rVV10 single point (8 atoms, 336 k-points): 23 s on 16 vCPUs (AMD EPYC).", "Together these used 25 vCPU-minutes."]}}